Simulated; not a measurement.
{"material": "amorphous La₀.₆Y₀.₄O₁.₅ on GaN", "family": "amorphous insulators on GaN and silicon carbide", "design": {"channel": "GaN", "host": "La", "guest": "Y", "share": 0.4, "nitrogen": 0}, "what": "one periodic stack of amorphous La₀.₆Y₀.₄O₁.₅ and GaN(0001), with two interfaces", "formula": "Ga120La24Y16H18N120O69", "method": "Quenched from the melt with the learned potential PET-MAD, and partly relaxed in r²SCAN with the channel's inner planes held. The barriers use this stack's line-up, HSE06 edges for the channel, and dielectric-dependent PBE0 edges for the vibrating glass. The channel is two mirrored halves, whose backs are capped with hydrogen and face each other across a gap.", "check_against_measurements": {"summary": "Barriers for holes were compared with 18 photoemission values from three groups, mostly of simple oxides on GaN. A change of insulator within one group's values was 0.63 eV off, against 1.03 eV for predicting no change, but among the metal oxides alone it was hardly better than predicting no change. Barriers for electrons failed the same check (1.6 eV off, no better than no change), and oxynitrides, the interface's own dipole and the other properties are unchecked.", "properties": {"barrier for holes": {"bar": "missed, with an error in a change of 0.63 eV, where 0.5 was allowed and predicting no change gives 1.03", "least_change_taken_as_resolved": "0.65 eV"}}, "failed": {"barrier for electrons": "an error in a change of 1.63 eV, against a bar of 0.50 and 1.60 for predicting no change"}}, "known_limit": "Against 12 measured cases on GaN and SiC, ten of this method's conduction edges were within about 0.8 eV, as often high as low. MgO's was about 3 eV too low, and that of an oxide of Al and Ti 1.5 eV too high. So a change in the barrier for electrons between insulators was no better than predicting none.", "caveats": ["By our own rule, a cell is partly crystallised if its cations' strongest Bragg peak is over half a perfect crystal's. Glassy ones have 0.15 to 0.4 of it, and some lie between.", "The hybrid's gaps of these glasses can miss those of real films by about 2 eV either way. Silica's is 9.9 eV against a measured 8.9 (Afanas'ev and Stesmans, 2000), and MgO's barriers on GaN are 2.3 eV for holes and 0.1 for electrons, against a measured 1.2 and 2.8 (Supardan and colleagues, 2019)."], "against_photoemission": "This very pair wasn't compared. In the check's La₂O₃ on GaN, the barrier for holes is 0.97 eV below one group's measured value. This design may miss by another amount.", "quench_ps": 13.8, "partly_crystallised": false, "strongest_bragg_peak_of_the_cations": 0.241, "barriers_ev": {"electrons": 1.729, "holes": 0.416}, "r2scan_gap_at_one_k_point_ev": 2.273, "largest_force_left_ev_angstrom": 0.901, "structure_from_learned_potential": {"lattice_angstrom": [[9.567, 5.524, 0.0], [-9.567, 5.524, 0.0], [0.0, 0.0, 48.362]], "sites_fractional": [["Ga", 0.9963, 0.492, 0.583], ["Ga", 0.1616, 0.8271, 0.5831], ["Ga", 0.9914, 0.9957, 0.5795], ["Ga", 0.1613, 0.3271, 0.5708], ["Ga", 0.3294, 0.6659, 0.5825], ["Ga", 0.3269, 0.1644, 0.5783], ["Ga", 0.4901, 0.4908, 0.5819], ["Ga", 0.6619, 0.8269, 0.5816], ["Ga", 0.4978, 0.9985, 0.5722], ["Ga", 0.6605, 0.3292, 0.5824], ["Ga", 0.8291, 0.6606, 0.5814], ["Ga", 0.8257, 0.158, 0.5797], ["N", 0.1613, 0.6616, 0.5685], ["N", 0.327, 0.9943, 0.5673], ["N", 0.159, 0.1597, 0.5646], ["N", 0.3285, 0.4988, 0.5672], ["N", 0.4958, 0.829, 0.5672], ["N", 0.4963, 0.33, 0.5668], ["N", 0.6594, 0.6585, 0.568], ["N", 0.8243, 0.9922, 0.5661], ["N", 0.6631, 0.1668, 0.566], ["N", 0.8306, 0.4931, 0.5684], ["N", 0.9975, 0.8293, 0.5681], ["N", 0.9931, 0.3271, 0.5667], ["Ga", 0.1656, 0.666, 0.5276], ["Ga", 0.3303, 0.9985, 0.5258], ["Ga", 0.1654, 0.1638, 0.5245], ["Ga", 0.3357, 0.5025, 0.5259], ["Ga", 0.5002, 0.8308, 0.5259], ["Ga", 0.5008, 0.334, 0.5267], ["Ga", 0.6664, 0.6656, 0.5273], ["Ga", 0.832, 0.9986, 0.5263], ["Ga", 0.668, 0.1691, 0.5255], ["Ga", 0.8331, 0.4993, 0.5275], ["Ga", 0.9996, 0.8321, 0.5272], ["Ga", 0.9969, 0.3334, 0.5256], ["N", 0.0, 0.5, 0.5132], ["N", 0.1667, 0.8333, 0.5132], ["N", 0.0, 0.0, 0.5132], ["N", 0.1667, 0.3333, 0.5132], ["N", 0.3333, 0.6667, 0.5132], ["N", 0.3333, 0.1667, 0.5132], ["N", 0.5, 0.5, 0.5132], ["N", 0.6667, 0.8333, 0.5132], ["N", 0.5, 0.0, 0.5132], ["N", 0.6667, 0.3333, 0.5132], ["N", 0.8333, 0.6667, 0.5132], ["N", 0.8333, 0.1667, 0.5132], ["Ga", 0.0, 0.5, 0.4728], ["Ga", 0.1667, 0.8333, 0.4728], ["Ga", 0.0, 0.0, 0.4728], ["Ga", 0.1667, 0.3333, 0.4728], ["Ga", 0.3333, 0.6667, 0.4728], ["Ga", 0.3333, 0.1667, 0.4728], ["Ga", 0.5, 0.5, 0.4728], ["Ga", 0.6667, 0.8333, 0.4728], ["Ga", 0.5, 0.0, 0.4728], ["Ga", 0.6667, 0.3333, 0.4728], ["Ga", 0.8333, 0.6667, 0.4728], ["Ga", 0.8333, 0.1667, 0.4728], ["N", 0.1667, 0.6667, 0.4595], ["N", 0.3333, 1.0, 0.4595], ["N", 0.1667, 0.1667, 0.4595], ["N", 0.3333, 0.5, 0.4595], ["N", 0.5, 0.8333, 0.4595], ["N", 0.5, 0.3333, 0.4595], ["N", 0.6667, 0.6667, 0.4595], ["N", 0.8333, 1.0, 0.4595], ["N", 0.6667, 0.1667, 0.4595], ["N", 0.8333, 0.5, 0.4595], ["N", 0.0, 0.8333, 0.4595], ["N", 1.0, 0.3333, 0.4595], ["Ga", 0.1667, 0.6667, 0.4191], ["Ga", 0.3333, 1.0, 0.4191], ["Ga", 0.1667, 0.1667, 0.4191], ["Ga", 0.3333, 0.5, 0.4191], ["Ga", 0.5, 0.8333, 0.4191], ["Ga", 0.5, 0.3333, 0.4191], ["Ga", 0.6667, 0.6667, 0.4191], ["Ga", 0.8333, 1.0, 0.4191], ["Ga", 0.6667, 0.1667, 0.4191], ["Ga", 0.8333, 0.5, 0.4191], ["Ga", 0.0, 0.8333, 0.4191], ["Ga", 1.0, 0.3333, 0.4191], ["N", 0.0, 0.5, 0.4058], ["N", 0.1667, 0.8333, 0.4058], ["N", 0.0, 0.0, 0.4058], ["N", 0.1667, 0.3333, 0.4058], ["N", 0.3333, 0.6667, 0.4058], ["N", 0.3333, 0.1667, 0.4058], ["N", 0.5, 0.5, 0.4058], ["N", 0.6667, 0.8333, 0.4058], ["N", 0.5, 0.0, 0.4058], ["N", 0.6667, 0.3333, 0.4058], ["N", 0.8333, 0.6667, 0.4058], ["N", 0.8333, 0.1667, 0.4058], ["Ga", 0.0, 0.5, 0.3653], ["Ga", 0.1667, 0.8333, 0.3653], ["Ga", 0.0, 0.0, 0.3653], ["Ga", 0.1667, 0.3333, 0.3653], ["Ga", 0.3333, 0.6667, 0.3653], ["Ga", 0.3333, 0.1667, 0.3653], ["Ga", 0.5, 0.5, 0.3653], ["Ga", 0.6667, 0.8333, 0.3653], ["Ga", 0.5, 0.0, 0.3653], ["Ga", 0.6667, 0.3333, 0.3653], ["Ga", 0.8333, 0.6667, 0.3653], ["Ga", 0.8333, 0.1667, 0.3653], ["N", 0.1667, 0.6667, 0.3521], ["N", 0.3333, 1.0, 0.3521], ["N", 0.1667, 0.1667, 0.3521], ["N", 0.3333, 0.5, 0.3521], ["N", 0.5, 0.8333, 0.3521], ["N", 0.5, 0.3333, 0.3521], ["N", 0.6667, 0.6667, 0.3521], ["N", 0.8333, 1.0, 0.3521], ["N", 0.6667, 0.1667, 0.3521], ["N", 0.8333, 0.5, 0.3521], ["N", 0.0, 0.8333, 0.3521], ["N", 1.0, 0.3333, 0.3521], ["H", 0.3333, 1.0, 0.331], ["H", 0.1667, 0.1667, 0.331], ["H", 0.3333, 0.5, 0.331], ["H", 0.5, 0.8333, 0.331], ["H", 0.6667, 0.6667, 0.331], ["H", 0.6667, 0.1667, 0.331], ["H", 0.8333, 0.5, 0.331], ["H", 0.0, 0.8333, 0.331], ["H", 1.0, 0.3333, 0.331], ["Ga", 0.0114, 0.4992, 0.9994], ["Ga", 0.1644, 0.8291, 0.9952], ["Ga", 0.0094, 0.0034, 0.0021], ["Ga", 0.1751, 0.3361, 0.9991], ["Ga", 0.3448, 0.677, 0.9987], ["Ga", 0.3417, 0.1652, 0.9968], ["Ga", 0.5042, 0.5004, 0.0075], ["Ga", 0.6786, 0.8335, 0.002], ["Ga", 0.5021, 0.0027, 0.0072], ["Ga", 0.6777, 0.3405, 0.9985], ["Ga", 0.8391, 0.6652, 0.0012], ["Ga", 0.8353, 0.1612, 0.9961], ["N", 0.1753, 0.6706, 0.0121], ["N", 0.3309, 0.995, 0.0128], ["N", 0.1806, 0.1725, 0.0129], ["N", 0.3389, 0.5064, 0.013], ["N", 0.5109, 0.8388, 0.0139], ["N", 0.5063, 0.3331, 0.0126], ["N", 0.6717, 0.6645, 0.0151], ["N", 0.8403, 0.003, 0.014], ["N", 0.6724, 0.1697, 0.012], ["N", 0.8441, 0.5005, 0.0135], ["N", 0.0053, 0.8331, 0.0135], ["N", 0.0024, 0.3277, 0.0121], ["Ga", 0.1673, 0.6681, 0.0527], ["Ga", 0.3298, 0.9985, 0.0537], ["Ga", 0.169, 0.1681, 0.0533], ["Ga", 0.3317, 0.5006, 0.0542], ["Ga", 0.5008, 0.8322, 0.0546], ["Ga", 0.5004, 0.3307, 0.0539], ["Ga", 0.669, 0.6677, 0.0553], ["Ga", 0.8349, 0.0018, 0.0538], ["Ga", 0.6702, 0.1691, 0.0537], ["Ga", 0.8353, 0.5002, 0.0536], ["Ga", 0.0015, 0.8333, 0.0535], ["Ga", 0.9997, 0.3322, 0.0527], ["N", 0.0, 0.5, 0.0669], ["N", 0.1667, 0.8333, 0.0669], ["N", 0.0, 0.0, 0.0669], ["N", 0.1667, 0.3333, 0.0669], ["N", 0.3333, 0.6667, 0.0669], ["N", 0.3333, 0.1667, 0.0669], ["N", 0.5, 0.5, 0.0669], ["N", 0.6667, 0.8333, 0.0669], ["N", 0.5, 0.0, 0.0669], ["N", 0.6667, 0.3333, 0.0669], ["N", 0.8333, 0.6667, 0.0669], ["N", 0.8333, 0.1667, 0.0669], ["Ga", 0.0, 0.5, 0.1074], ["Ga", 0.1667, 0.8333, 0.1074], ["Ga", 0.0, 0.0, 0.1074], ["Ga", 0.1667, 0.3333, 0.1074], ["Ga", 0.3333, 0.6667, 0.1074], ["Ga", 0.3333, 0.1667, 0.1074], ["Ga", 0.5, 0.5, 0.1074], ["Ga", 0.6667, 0.8333, 0.1074], ["Ga", 0.5, 0.0, 0.1074], ["Ga", 0.6667, 0.3333, 0.1074], ["Ga", 0.8333, 0.6667, 0.1074], ["Ga", 0.8333, 0.1667, 0.1074], ["N", 0.1667, 0.6667, 0.1206], ["N", 0.3333, 1.0, 0.1206], ["N", 0.1667, 0.1667, 0.1206], ["N", 0.3333, 0.5, 0.1206], ["N", 0.5, 0.8333, 0.1206], ["N", 0.5, 0.3333, 0.1206], ["N", 0.6667, 0.6667, 0.1206], ["N", 0.8333, 1.0, 0.1206], ["N", 0.6667, 0.1667, 0.1206], ["N", 0.8333, 0.5, 0.1206], ["N", 0.0, 0.8333, 0.1206], ["N", 1.0, 0.3333, 0.1206], ["Ga", 0.1667, 0.6667, 0.1611], ["Ga", 0.3333, 1.0, 0.1611], ["Ga", 0.1667, 0.1667, 0.1611], ["Ga", 0.3333, 0.5, 0.1611], ["Ga", 0.5, 0.8333, 0.1611], ["Ga", 0.5, 0.3333, 0.1611], ["Ga", 0.6667, 0.6667, 0.1611], ["Ga", 0.8333, 1.0, 0.1611], ["Ga", 0.6667, 0.1667, 0.1611], ["Ga", 0.8333, 0.5, 0.1611], ["Ga", 0.0, 0.8333, 0.1611], ["Ga", 1.0, 0.3333, 0.1611], ["N", 0.0, 0.5, 0.1743], ["N", 0.1667, 0.8333, 0.1743], ["N", 0.0, 0.0, 0.1743], ["N", 0.1667, 0.3333, 0.1743], ["N", 0.3333, 0.6667, 0.1743], ["N", 0.3333, 0.1667, 0.1743], ["N", 0.5, 0.5, 0.1743], ["N", 0.6667, 0.8333, 0.1743], ["N", 0.5, 0.0, 0.1743], ["N", 0.6667, 0.3333, 0.1743], ["N", 0.8333, 0.6667, 0.1743], ["N", 0.8333, 0.1667, 0.1743], ["Ga", 0.0, 0.5, 0.2148], ["Ga", 0.1667, 0.8333, 0.2148], ["Ga", 0.0, 0.0, 0.2148], ["Ga", 0.1667, 0.3333, 0.2148], ["Ga", 0.3333, 0.6667, 0.2148], ["Ga", 0.3333, 0.1667, 0.2148], ["Ga", 0.5, 0.5, 0.2148], ["Ga", 0.6667, 0.8333, 0.2148], ["Ga", 0.5, 0.0, 0.2148], ["Ga", 0.6667, 0.3333, 0.2148], ["Ga", 0.8333, 0.6667, 0.2148], ["Ga", 0.8333, 0.1667, 0.2148], ["N", 0.1667, 0.6667, 0.228], ["N", 0.3333, 1.0, 0.228], ["N", 0.1667, 0.1667, 0.228], ["N", 0.3333, 0.5, 0.228], ["N", 0.5, 0.8333, 0.228], ["N", 0.5, 0.3333, 0.228], ["N", 0.6667, 0.6667, 0.228], ["N", 0.8333, 1.0, 0.228], ["N", 0.6667, 0.1667, 0.228], ["N", 0.8333, 0.5, 0.228], ["N", 0.0, 0.8333, 0.228], ["N", 1.0, 0.3333, 0.228], ["H", 0.3333, 1.0, 0.2491], ["H", 0.1667, 0.1667, 0.2491], ["H", 0.3333, 0.5, 0.2491], ["H", 0.5, 0.8333, 0.2491], ["H", 0.6667, 0.6667, 0.2491], ["H", 0.6667, 0.1667, 0.2491], ["H", 0.8333, 0.5, 0.2491], ["H", 0.0, 0.8333, 0.2491], ["H", 1.0, 0.3333, 0.2491], ["La", 0.1971, 0.4562, 0.6452], ["O", 0.858, 0.4597, 0.6847], ["O", 0.823, 0.1313, 0.9581], ["O", 0.6311, 0.1135, 0.8593], ["O", 0.5238, 0.7159, 0.797], ["O", 0.8854, 0.3598, 0.8416], ["O", 0.1694, 0.6313, 0.7692], ["Y", 0.6347, 0.7402, 0.7568], ["Y", 0.3438, 0.8379, 0.6497], ["La", 0.2289, 0.6396, 0.7197], ["La", 0.5073, 0.5152, 0.822], ["O", 0.2342, 0.407, 0.818], ["Y", 0.4534, 0.2786, 0.6448], ["O", 0.8795, 0.0643, 0.8521], ["O", 0.9945, 0.2495, 0.6662], ["O", 0.5075, 0.0224, 0.9233], ["O", 0.9819, 0.0125, 0.6166], ["Y", 0.5813, 0.8831, 0.9391], ["O", 0.2451, 0.9657, 0.797], ["La", 0.812, 0.4433, 0.732], ["Y", 0.2087, 0.8945, 0.8401], ["O", 0.9558, 0.6892, 0.7394], ["O", 0.2723, 0.2275, 0.6769], ["O", 0.778, 0.7931, 0.673], ["La", 0.9665, 0.7149, 0.7868], ["O", 0.3705, 0.051, 0.6602], ["O", 0.6755, 0.4718, 0.8432], ["La", 0.9384, 0.9193, 0.8723], ["O", 0.8242, 0.6485, 0.6194], ["O", 0.1944, 0.3534, 0.9612], ["O", 0.382, 0.1496, 0.961], ["O", 0.3567, 0.8423, 0.694], ["O", 0.2917, 0.1634, 0.6146], ["O", 0.1486, 0.8251, 0.9572], ["O", 0.7638, 0.3627, 0.9021], ["O", 0.3877, 0.713, 0.9617], ["O", 0.6733, 0.751, 0.851], ["Y", 0.0283, 0.1802, 0.94], ["Y", 0.4506, 0.4234, 0.7093], ["La", 0.1387, 0.0133, 0.6462], ["O", 0.0044, 0.4656, 0.6209], ["O", 0.8294, 0.6586, 0.9638], ["Y", 0.8019, 0.1452, 0.7619], ["O", 0.8485, 0.6967, 0.902], ["La", 0.6564, 0.2707, 0.8239], ["O", 0.5691, 0.4585, 0.6723], ["O", 0.9597, 0.1701, 0.792], ["O", 0.0503, 0.0194, 0.7153], ["O", 0.3675, 0.9591, 0.7446], ["La", 0.3714, 0.8133, 0.7854], ["La", 0.2449, 0.5874, 0.8581], ["O", 0.6504, 0.8112, 0.6193], ["Y", 0.2475, 0.9984, 0.9278], ["La", 0.5624, 0.9735, 0.7155], ["O", 0.6437, 0.5822, 0.7318], ["La", 0.9032, 0.5706, 0.8623], ["O", 0.1023, 0.6325, 0.8285], ["O", 0.2652, 0.9211, 0.8847], ["O", 0.0769, 0.0381, 0.9111], ["O", 0.3925, 0.227, 0.9064], ["La", 0.6024, 0.6481, 0.8906], ["O", 0.3761, 0.2326, 0.735], ["O", 0.4598, 0.4684, 0.6196], ["La", 0.8954, 0.5387, 0.9345], ["O", 0.4398, 0.7319, 0.9017], ["Y", 0.2523, 0.2525, 0.8821], ["O", 0.6923, 0.8157, 0.965], ["Y", 0.8706, 0.8389, 0.9406], ["O", 0.0656, 0.8259, 0.6812], ["O", 0.9819, 0.7887, 0.84], ["O", 0.3972, 0.4774, 0.8673], ["Y", 0.4637, 0.9317, 0.8803], ["O", 0.1746, 0.0953, 0.8482], ["La", 0.1762, 0.1783, 0.8055], ["O", 0.1797, 0.6201, 0.667], ["O", 0.1705, 0.8304, 0.6217], ["O", 0.7427, 0.8872, 0.9101], ["O", 0.6389, 0.3092, 0.6201], ["O", 0.0441, 0.5034, 0.9617], ["Y", 0.4564, 0.1525, 0.7666], ["O", 0.0859, 0.566, 0.8929], ["La", 0.2238, 0.5489, 0.9318], ["Y", 0.8962, 0.8038, 0.7098], ["O", 0.9599, 0.3319, 0.7387], ["O", 0.6181, 0.0636, 0.7925], ["O", 0.7492, 0.9556, 0.7389], ["O", 0.8131, 0.8014, 0.7874], ["O", 0.4467, 0.289, 0.8021], ["La", 0.7838, 0.275, 0.652], ["O", 0.3344, 0.6706, 0.6202], ["O", 0.449, 0.7512, 0.7413], ["O", 0.7033, 0.3628, 0.9615], ["O", 0.3737, 0.819, 0.8407], ["O", 0.7969, 0.1451, 0.6162], ["La", 0.0771, 0.2373, 0.7083], ["O", 0.647, 0.2031, 0.7406], ["O", 0.0246, 0.014, 0.9647], ["O", 0.1048, 0.312, 0.9017], ["La", 0.2662, 0.02, 0.707], ["Y", 0.5681, 0.2401, 0.9285], ["La", 0.0398, 0.4331, 0.7972], ["O", 0.8397, 0.4536, 0.7849], ["La", 0.9794, 0.6315, 0.6518], ["O", 0.2756, 0.4655, 0.7039], ["Y", 0.649, 0.6332, 0.642], ["La", 0.807, 0.9911, 0.6483], ["O", 0.6568, 0.0495, 0.6716], ["La", 0.8545, 0.2276, 0.879], ["La", 0.7289, 0.9265, 0.818]]}, "structure_after_r2scan": {"lattice_angstrom": [[9.567, 5.524, 0.0], [-9.567, 5.524, 0.0], [0.0, 0.0, 48.362]], "sites_fractional": [["Ga", 0.997, 0.4948, 0.5834], ["Ga", 0.164, 0.8332, 0.5837], ["Ga", 0.9905, 0.9971, 0.5799], ["Ga", 0.1627, 0.3284, 0.5723], ["Ga", 0.3303, 0.6701, 0.5834], ["Ga", 0.3265, 0.1676, 0.5791], ["Ga", 0.4914, 0.495, 0.5819], ["Ga", 0.6628, 0.8289, 0.581], ["Ga", 0.4993, 0.0011, 0.5728], ["Ga", 0.6592, 0.3311, 0.5822], ["Ga", 0.8304, 0.6625, 0.5811], ["Ga", 0.8264, 0.1611, 0.5792], ["N", 0.1619, 0.6656, 0.5688], ["N", 0.3292, 0.999, 0.5675], ["N", 0.158, 0.1607, 0.5646], ["N", 0.3283, 0.5015, 0.5675], ["N", 0.4962, 0.8313, 0.567], ["N", 0.4953, 0.3327, 0.5668], ["N", 0.6611, 0.6607, 0.5675], ["N", 0.8246, 0.9951, 0.5658], ["N", 0.6631, 0.1694, 0.5657], ["N", 0.8309, 0.4944, 0.5682], ["N", 0.9983, 0.8319, 0.5679], ["N", 0.9954, 0.3303, 0.5669], ["Ga", 0.1656, 0.6665, 0.5282], ["Ga", 0.3304, 0.9991, 0.5263], ["Ga", 0.1652, 0.1642, 0.525], ["Ga", 0.3353, 0.5026, 0.5264], ["Ga", 0.5, 0.8312, 0.5262], ["Ga", 0.5006, 0.3342, 0.5269], ["Ga", 0.6666, 0.6657, 0.5273], ["Ga", 0.8322, 0.9989, 0.5264], ["Ga", 0.6676, 0.1692, 0.5257], ["Ga", 0.8332, 0.4994, 0.5277], ["Ga", 0.9997, 0.8325, 0.5275], ["Ga", 0.9978, 0.3339, 0.5261], ["N", 0.0, 0.5, 0.5132], ["N", 0.1667, 0.8333, 0.5132], ["N", 0.0, 0.0, 0.5132], ["N", 0.1667, 0.3333, 0.5132], ["N", 0.3333, 0.6667, 0.5132], ["N", 0.3333, 0.1667, 0.5132], ["N", 0.5, 0.5, 0.5132], ["N", 0.6667, 0.8333, 0.5132], ["N", 0.5, 0.0, 0.5132], ["N", 0.6667, 0.3333, 0.5132], ["N", 0.8333, 0.6667, 0.5132], ["N", 0.8333, 0.1667, 0.5132], ["Ga", 0.0, 0.5, 0.4728], ["Ga", 0.1667, 0.8333, 0.4728], ["Ga", 0.0, 0.0, 0.4728], ["Ga", 0.1667, 0.3333, 0.4728], ["Ga", 0.3333, 0.6667, 0.4728], ["Ga", 0.3333, 0.1667, 0.4728], ["Ga", 0.5, 0.5, 0.4728], ["Ga", 0.6667, 0.8333, 0.4728], ["Ga", 0.5, 0.0, 0.4728], ["Ga", 0.6667, 0.3333, 0.4728], ["Ga", 0.8333, 0.6667, 0.4728], ["Ga", 0.8333, 0.1667, 0.4728], ["N", 0.1667, 0.6667, 0.4595], ["N", 0.3333, 1.0, 0.4595], ["N", 0.1667, 0.1667, 0.4595], ["N", 0.3333, 0.5, 0.4595], ["N", 0.5, 0.8333, 0.4595], ["N", 0.5, 0.3333, 0.4595], ["N", 0.6667, 0.6667, 0.4595], ["N", 0.8333, 1.0, 0.4595], ["N", 0.6667, 0.1667, 0.4595], ["N", 0.8333, 0.5, 0.4595], ["N", 0.0, 0.8333, 0.4595], ["N", 1.0, 0.3333, 0.4595], ["Ga", 0.1667, 0.6667, 0.4191], ["Ga", 0.3333, 1.0, 0.4191], ["Ga", 0.1667, 0.1667, 0.4191], ["Ga", 0.3333, 0.5, 0.4191], ["Ga", 0.5, 0.8333, 0.4191], ["Ga", 0.5, 0.3333, 0.4191], ["Ga", 0.6667, 0.6667, 0.4191], ["Ga", 0.8333, 1.0, 0.4191], ["Ga", 0.6667, 0.1667, 0.4191], ["Ga", 0.8333, 0.5, 0.4191], ["Ga", 0.0, 0.8333, 0.4191], ["Ga", 1.0, 0.3333, 0.4191], ["N", 0.0, 0.5, 0.4058], ["N", 0.1667, 0.8333, 0.4058], ["N", 0.0, 0.0, 0.4058], ["N", 0.1667, 0.3333, 0.4058], ["N", 0.3333, 0.6667, 0.4058], ["N", 0.3333, 0.1667, 0.4058], ["N", 0.5, 0.5, 0.4058], ["N", 0.6667, 0.8333, 0.4058], ["N", 0.5, 0.0, 0.4058], ["N", 0.6667, 0.3333, 0.4058], ["N", 0.8333, 0.6667, 0.4058], ["N", 0.8333, 0.1667, 0.4058], ["Ga", 0.0, 0.5, 0.3653], ["Ga", 0.1667, 0.8333, 0.3653], ["Ga", 0.0, 0.0, 0.3653], ["Ga", 0.1667, 0.3333, 0.3653], ["Ga", 0.3333, 0.6667, 0.3653], ["Ga", 0.3333, 0.1667, 0.3653], ["Ga", 0.5, 0.5, 0.3653], ["Ga", 0.6667, 0.8333, 0.3653], ["Ga", 0.5, 0.0, 0.3653], ["Ga", 0.6667, 0.3333, 0.3653], ["Ga", 0.8333, 0.6667, 0.3653], ["Ga", 0.8333, 0.1667, 0.3653], ["N", 0.1667, 0.6667, 0.3521], ["N", 0.3333, 1.0, 0.3521], ["N", 0.1667, 0.1667, 0.3521], ["N", 0.3333, 0.5, 0.3521], ["N", 0.5, 0.8333, 0.3521], ["N", 0.5, 0.3333, 0.3521], ["N", 0.6667, 0.6667, 0.3521], ["N", 0.8333, 1.0, 0.3521], ["N", 0.6667, 0.1667, 0.3521], ["N", 0.8333, 0.5, 0.3521], ["N", 0.0, 0.8333, 0.3521], ["N", 1.0, 0.3333, 0.3521], ["H", 0.3333, 1.0, 0.331], ["H", 0.1667, 0.1667, 0.331], ["H", 0.3333, 0.5, 0.331], ["H", 0.5, 0.8333, 0.331], ["H", 0.6667, 0.6667, 0.331], ["H", 0.6667, 0.1667, 0.331], ["H", 0.8333, 0.5, 0.331], ["H", 0.0, 0.8333, 0.331], ["H", 1.0, 0.3333, 0.331], ["Ga", 0.0125, 0.5014, 0.9987], ["Ga", 0.1659, 0.8316, 0.995], ["Ga", 0.0101, 0.0052, 0.0014], ["Ga", 0.177, 0.3391, 0.9989], ["Ga", 0.3446, 0.6774, 0.9982], ["Ga", 0.3415, 0.1671, 0.997], ["Ga", 0.5053, 0.5027, 0.0069], ["Ga", 0.679, 0.837, 0.0013], ["Ga", 0.5029, 0.0048, 0.0066], ["Ga", 0.6784, 0.3432, 0.9987], ["Ga", 0.8397, 0.6685, 0.0005], ["Ga", 0.8382, 0.1655, 0.9968], ["N", 0.1761, 0.6725, 0.0119], ["N", 0.332, 0.9972, 0.0128], ["N", 0.1806, 0.1743, 0.0129], ["N", 0.3402, 0.5084, 0.0132], ["N", 0.5108, 0.8403, 0.0136], ["N", 0.5066, 0.3351, 0.0128], ["N", 0.6724, 0.6675, 0.0147], ["N", 0.8418, 0.005, 0.014], ["N", 0.6734, 0.172, 0.0122], ["N", 0.8457, 0.5043, 0.0133], ["N", 0.0064, 0.8354, 0.0133], ["N", 0.0052, 0.3319, 0.0124], ["Ga", 0.1673, 0.6683, 0.0523], ["Ga", 0.3298, 0.9985, 0.0534], ["Ga", 0.1689, 0.1682, 0.053], ["Ga", 0.3319, 0.5008, 0.054], ["Ga", 0.5009, 0.8326, 0.0542], ["Ga", 0.5003, 0.3311, 0.0537], ["Ga", 0.6691, 0.6681, 0.0548], ["Ga", 0.8352, 0.0019, 0.0536], ["Ga", 0.6702, 0.1692, 0.0535], ["Ga", 0.8359, 0.501, 0.0532], ["Ga", 0.0016, 0.8337, 0.0531], ["Ga", 0.0002, 0.333, 0.0526], ["N", 0.0, 0.5, 0.0669], ["N", 0.1667, 0.8333, 0.0669], ["N", 0.0, 0.0, 0.0669], ["N", 0.1667, 0.3333, 0.0669], ["N", 0.3333, 0.6667, 0.0669], ["N", 0.3333, 0.1667, 0.0669], ["N", 0.5, 0.5, 0.0669], ["N", 0.6667, 0.8333, 0.0669], ["N", 0.5, 0.0, 0.0669], ["N", 0.6667, 0.3333, 0.0669], ["N", 0.8333, 0.6667, 0.0669], ["N", 0.8333, 0.1667, 0.0669], ["Ga", 0.0, 0.5, 0.1074], ["Ga", 0.1667, 0.8333, 0.1074], ["Ga", 0.0, 0.0, 0.1074], ["Ga", 0.1667, 0.3333, 0.1074], ["Ga", 0.3333, 0.6667, 0.1074], ["Ga", 0.3333, 0.1667, 0.1074], ["Ga", 0.5, 0.5, 0.1074], ["Ga", 0.6667, 0.8333, 0.1074], ["Ga", 0.5, 0.0, 0.1074], ["Ga", 0.6667, 0.3333, 0.1074], ["Ga", 0.8333, 0.6667, 0.1074], ["Ga", 0.8333, 0.1667, 0.1074], ["N", 0.1667, 0.6667, 0.1206], ["N", 0.3333, 1.0, 0.1206], ["N", 0.1667, 0.1667, 0.1206], ["N", 0.3333, 0.5, 0.1206], ["N", 0.5, 0.8333, 0.1206], ["N", 0.5, 0.3333, 0.1206], ["N", 0.6667, 0.6667, 0.1206], ["N", 0.8333, 1.0, 0.1206], ["N", 0.6667, 0.1667, 0.1206], ["N", 0.8333, 0.5, 0.1206], ["N", 0.0, 0.8333, 0.1206], ["N", 1.0, 0.3333, 0.1206], ["Ga", 0.1667, 0.6667, 0.1611], ["Ga", 0.3333, 1.0, 0.1611], ["Ga", 0.1667, 0.1667, 0.1611], ["Ga", 0.3333, 0.5, 0.1611], ["Ga", 0.5, 0.8333, 0.1611], ["Ga", 0.5, 0.3333, 0.1611], ["Ga", 0.6667, 0.6667, 0.1611], ["Ga", 0.8333, 1.0, 0.1611], ["Ga", 0.6667, 0.1667, 0.1611], ["Ga", 0.8333, 0.5, 0.1611], ["Ga", 0.0, 0.8333, 0.1611], ["Ga", 1.0, 0.3333, 0.1611], ["N", 0.0, 0.5, 0.1743], ["N", 0.1667, 0.8333, 0.1743], ["N", 0.0, 0.0, 0.1743], ["N", 0.1667, 0.3333, 0.1743], ["N", 0.3333, 0.6667, 0.1743], ["N", 0.3333, 0.1667, 0.1743], ["N", 0.5, 0.5, 0.1743], ["N", 0.6667, 0.8333, 0.1743], ["N", 0.5, 0.0, 0.1743], ["N", 0.6667, 0.3333, 0.1743], ["N", 0.8333, 0.6667, 0.1743], ["N", 0.8333, 0.1667, 0.1743], ["Ga", 0.0, 0.5, 0.2148], ["Ga", 0.1667, 0.8333, 0.2148], ["Ga", 0.0, 0.0, 0.2148], ["Ga", 0.1667, 0.3333, 0.2148], ["Ga", 0.3333, 0.6667, 0.2148], ["Ga", 0.3333, 0.1667, 0.2148], ["Ga", 0.5, 0.5, 0.2148], ["Ga", 0.6667, 0.8333, 0.2148], ["Ga", 0.5, 0.0, 0.2148], ["Ga", 0.6667, 0.3333, 0.2148], ["Ga", 0.8333, 0.6667, 0.2148], ["Ga", 0.8333, 0.1667, 0.2148], ["N", 0.1667, 0.6667, 0.228], ["N", 0.3333, 1.0, 0.228], ["N", 0.1667, 0.1667, 0.228], ["N", 0.3333, 0.5, 0.228], ["N", 0.5, 0.8333, 0.228], ["N", 0.5, 0.3333, 0.228], ["N", 0.6667, 0.6667, 0.228], ["N", 0.8333, 1.0, 0.228], ["N", 0.6667, 0.1667, 0.228], ["N", 0.8333, 0.5, 0.228], ["N", 0.0, 0.8333, 0.228], ["N", 1.0, 0.3333, 0.228], ["H", 0.3333, 1.0, 0.2491], ["H", 0.1667, 0.1667, 0.2491], ["H", 0.3333, 0.5, 0.2491], ["H", 0.5, 0.8333, 0.2491], ["H", 0.6667, 0.6667, 0.2491], ["H", 0.6667, 0.1667, 0.2491], ["H", 0.8333, 0.5, 0.2491], ["H", 0.0, 0.8333, 0.2491], ["H", 1.0, 0.3333, 0.2491], ["La", 0.2108, 0.4789, 0.6473], ["O", 0.8629, 0.4765, 0.6815], ["O", 0.8335, 0.1452, 0.9593], ["O", 0.6395, 0.1286, 0.8584], ["O", 0.5127, 0.756, 0.7963], ["O", 0.8965, 0.3961, 0.8405], ["O", 0.1591, 0.6547, 0.7669], ["Y", 0.6271, 0.7714, 0.7565], ["Y", 0.3687, 0.8785, 0.6521], ["La", 0.2215, 0.6555, 0.719], ["La", 0.5427, 0.5697, 0.8181], ["O", 0.2473, 0.4513, 0.8181], ["Y", 0.4496, 0.2932, 0.6452], ["O", 0.8762, 0.0896, 0.8508], ["O", 0.9684, 0.2403, 0.6677], ["O", 0.5097, 0.0277, 0.9248], ["O", 0.9736, 0.0117, 0.6165], ["Y", 0.5711, 0.8754, 0.9372], ["O", 0.2902, 0.0285, 0.7987], ["La", 0.8199, 0.4616, 0.7289], ["Y", 0.2195, 0.9287, 0.8389], ["O", 0.9397, 0.7023, 0.7398], ["O", 0.2642, 0.2527, 0.675], ["O", 0.7774, 0.807, 0.6717], ["La", 0.932, 0.7073, 0.7877], ["O", 0.3672, 0.0754, 0.6617], ["O", 0.6989, 0.5201, 0.844], ["La", 0.935, 0.9431, 0.8696], ["O", 0.828, 0.6507, 0.6188], ["O", 0.1994, 0.3583, 0.9613], ["O", 0.3803, 0.1528, 0.9612], ["O", 0.3398, 0.8697, 0.6959], ["O", 0.2873, 0.1798, 0.6145], ["O", 0.152, 0.8305, 0.9572], ["O", 0.761, 0.3685, 0.9033], ["O", 0.3857, 0.7086, 0.9614], ["O", 0.6621, 0.774, 0.8507], ["Y", 0.0299, 0.1876, 0.9404], ["Y", 0.4528, 0.451, 0.7089], ["La", 0.1339, 0.033, 0.6477], ["O", 0.0036, 0.4722, 0.6213], ["O", 0.8291, 0.6684, 0.9632], ["Y", 0.8092, 0.1828, 0.7629], ["O", 0.8566, 0.7079, 0.9014], ["La", 0.6625, 0.3069, 0.8255], ["O", 0.5707, 0.4702, 0.6726], ["O", 0.9966, 0.2248, 0.7875], ["O", 0.0425, 0.0344, 0.7161], ["O", 0.374, 0.9949, 0.7455], ["La", 0.3552, 0.8384, 0.7842], ["La", 0.2729, 0.6193, 0.8558], ["O", 0.653, 0.8129, 0.6182], ["Y", 0.2413, 0.0063, 0.9279], ["La", 0.5564, 0.9951, 0.7153], ["O", 0.6395, 0.6286, 0.7278], ["La", 0.9303, 0.6091, 0.8623], ["O", 0.1307, 0.6785, 0.8269], ["O", 0.264, 0.935, 0.884], ["O", 0.0715, 0.0443, 0.9105], ["O", 0.3928, 0.2297, 0.9066], ["La", 0.609, 0.65, 0.8887], ["O", 0.3812, 0.2634, 0.7349], ["O", 0.4647, 0.4817, 0.6195], ["La", 0.8938, 0.5456, 0.9346], ["O", 0.4344, 0.7423, 0.9003], ["Y", 0.2582, 0.2679, 0.8827], ["O", 0.6932, 0.8258, 0.9645], ["Y", 0.87, 0.8477, 0.9389], ["O", 0.0589, 0.8426, 0.6816], ["O", 0.9917, 0.8199, 0.8378], ["O", 0.4007, 0.4881, 0.8684], ["Y", 0.4673, 0.9557, 0.8812], ["O", 0.1799, 0.1214, 0.8478], ["La", 0.1998, 0.2247, 0.8055], ["O", 0.192, 0.6436, 0.6673], ["O", 0.181, 0.8533, 0.6217], ["O", 0.7383, 0.8869, 0.9093], ["O", 0.631, 0.3117, 0.6196], ["O", 0.0423, 0.5054, 0.9611], ["Y", 0.4715, 0.19, 0.7671], ["O", 0.0893, 0.5689, 0.8912], ["La", 0.2221, 0.5513, 0.9299], ["Y", 0.8865, 0.8169, 0.7097], ["O", 0.965, 0.3632, 0.7363], ["O", 0.6294, 0.1149, 0.793], ["O", 0.7453, 0.9885, 0.7411], ["O", 0.7581, 0.7528, 0.7892], ["O", 0.468, 0.3391, 0.801], ["La", 0.7854, 0.2893, 0.6506], ["O", 0.3374, 0.684, 0.6207], ["O", 0.4412, 0.776, 0.74], ["O", 0.7012, 0.3716, 0.962], ["O", 0.4062, 0.8605, 0.84], ["O", 0.7938, 0.155, 0.6153], ["La", 0.0732, 0.2534, 0.7087], ["O", 0.6535, 0.2255, 0.7376], ["O", 0.0285, 0.0182, 0.9641], ["O", 0.1052, 0.3193, 0.9025], ["La", 0.2609, 0.0413, 0.7089], ["Y", 0.5678, 0.2443, 0.9294], ["La", 0.0514, 0.4629, 0.7967], ["O", 0.8294, 0.4564, 0.7842], ["La", 0.9985, 0.6581, 0.6509], ["O", 0.2729, 0.4848, 0.7021], ["Y", 0.6568, 0.6417, 0.6418], ["La", 0.7922, 0.9959, 0.6478], ["O", 0.6032, 0.0172, 0.6659], ["La", 0.8746, 0.2654, 0.8782], ["La", 0.6747, 0.9579, 0.8245]]}, "definitions": "The barrier for holes is the channel's valence edge less the insulator's, and that for electrons is the insulator's conduction edge less the channel's. By our own rule, the glass's valence edge passes over one filled level for every 20 anions, which in oxides usually puts it 0.2 to 0.7 eV under the highest, and with nitrogen can put it further. Its conduction edge passes over up to as many empty levels that are spread over fewer than ten atoms.", "run_times": ["r²SCAN and HSE06 on the channel's crystal (4 atoms): 11 s on 16 vCPUs (Intel Xeon).", "melt, quench and vibrations of the glass with PET-MAD, 6 runs (95 atoms): 1,026 to 1,241 s each on 4 vCPUs (AMD EPYC, Intel Xeon).", "r²SCAN relaxation of the glass in the DFT code, 6 runs (95 atoms): 117 to 526 s each on 16 vCPUs (AMD EPYC).", "levels of the glass in the DFT code, once with HSE06 and twice with dielectric-dependent PBE0, 6 runs (95 atoms): 269 to 451 s each on 16 vCPUs (AMD EPYC).", "melt and quench of the insulator on the channel with PET-MAD, 10 runs (277 atoms): 645 to 2,089 s each on 16 vCPUs (AMD EPYC, Intel Xeon).", "r²SCAN relaxation of the stack in the DFT code, 10 runs (367 atoms): 422 to 1,436 s each on 16 vCPUs (AMD EPYC, Intel Xeon)."]}